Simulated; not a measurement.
{"formula": "ScPaTiO6", "space_group": "P-31c", "property": "refractive index and optical absorption", "method": {"name": "r²SCAN by independent particles, moved to HSE06's gap, without excitons, local fields, phonons or spin–orbit coupling", "program": "dft", "known_error": "In our tests on 54 crystals with direct gaps over 1.2 eV, it missed the refractive index measured below the gap by 3% on average, while Abbe numbers were about a quarter too high, and absorption near the edge was often only half the measured."}, "notes": ["If p, d or f levels of Pa form a band edge, spin–orbit coupling mixes them, which can brighten a weak or forbidden transition, though not one that parity forbids. r²SCAN misplaces the f levels of Pa, so the transitions from or to them are unreliable.", "The onsets share the error of HSE06's gap. In our three tests on gaps that end in an empty f level, HSE06 without spin–orbit coupling lay 0 to 1.1 eV above the measured optical gap.", "The remaining notes are on the crystal's structure and ground state.", "Few compounds of Pa have been made, so a missing competing phase is likelier than usual.", "Where empty 5f levels set the gap, that in r²SCAN can be far narrower than a hybrid functional's, and we haven't tested it against measurement."], "values": {"refractive_index_at_long_wavelengths": 2.18, "electronic_permittivity": 4.77, "refractive_index_at_589_nm": 2.25, "refractive_index_at_589_nm_by_polarisation": {"across c": 2.26, "along c": 2.22}, "birefringence_at_long_wavelengths": 0.039, "birefringence_at_589_nm": 0.04, "abbe_number": 25, "onset_of_direct_absorption_at_1_per_μm_eV": 4.54, "onset_above_band_gap_eV": 0.21, "onset_of_direct_absorption_at_10_per_μm_eV": 4.87, "direct_absorption_at_589_nm_per_μm": 0, "efficiency_of_an_ideal_solar_cell_0.5_μm_thick_by_direct_absorption_percent": 0.0}, "structure": {"cell": {"a": 5.205, "c": 9.484}, "sites": [["Sc", "2c", "1/3", "2/3", 0.25], ["Pa", "2b", 0, 0, 0], ["Ti", "2d", "2/3", "1/3", 0.25], ["O", "12i", 0.0192, 0.3529, 0.6349]], "relaxed_in": "r²SCAN", "starting_structure": "a calculated one from the Alexandria database"}, "ground_state": {"method": "r²SCAN", "program": "dft", "energy_above_hull_meV_per_atom": 52, "magnetic_order": "none"}, "notes_on_the_results": {"notes": ["Every transition is moved up by 1.26 eV, which makes the least direct gap 4.41 eV, as in HSE06. The band gap in HSE06 is 4.33 eV, and without phonons nothing is absorbed between the two.", "The transition across r²SCAN's least direct gap, at M, is forbidden or nearly so: its Kane energy 2|p|²/m is under 0.01 eV. The first transition at that point whose mean Kane energy is 1 eV or more lies 1.36 eV higher.", "The polarisations' onsets lie close together: their spread, from where one reaches 1 per μm to where all do, is 0.02 eV.", "Up to 11 eV, the mean ε₂, smoothed by 0.1 eV, has peaks of 7.7 at 5.8 eV, 5.4 at 8.1 eV and 6.0 at 10.0 eV."]}, "run_times": {"this_property": ["HSE06 single point (18 atoms, 32 k-points): 26 s on 16 vCPUs (Intel Xeon).", "r²SCAN single point with independent-particle optics (18 atoms, 75 k-points, 167 bands, k·p interpolation between the k-points): 77 s on 4 vCPUs (Intel Xeon).", "r²SCAN single point with independent-particle optics (18 atoms, 75 k-points, 1 k-point for the optics, 72 empty bands): 19 s on 4 vCPUs (Intel Xeon).", "Together these used 13 vCPU-minutes."]}}